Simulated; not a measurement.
{"property": "segregation of a dopant, solute or vacancy to a planar fault", "host": "Ir", "host_structure": "fcc", "fault": "coherent twin boundary on (1 1 1)", "guest": "Rh on a site of Ir", "series": ["Guests on sites of Ir at the coherent twin boundary on (1 1 1) in fcc Ir"], "definition": "A segregation energy is that of the cell with the guest at a site, less that with it at the reference, 8.9 Å from the fault's middle. A negative one means that the fault binds the guest.", "method": "r²SCAN, with plane waves and PAW, in a fixed periodic cell of 192 sites, in which the faults lie 18 Å apart and the guest 9.4 Å from its images. The learned potential PET-MAD, which knows no charge, relaxed 15 starts, with the guest or its neighbours pushed off each site. r²SCAN relaxed every atom, from each ideal site, keeping each start's symmetry. The plane waves faded out smoothly about a cutoff of 570 eV, with Gaussian smearing of 0.2 eV, and energies are taken to zero width. It was relaxed on 4×4×1 k-points, and its energy is on 7×7×2. The DFT code's search for lower electronic states ran on each final structure, on the coarser mesh, and included magnetic ones. PBEsol and RPBE repeated the main sites as single points on r²SCAN's structures, at 360 and 360 eV. The structures were scaled by 0.996 for PBEsol and 1.011 for RPBE, which brings the pure host to that functional's own volume. There is no spin–orbit coupling, and no vibration or temperature. Neighbours are listed out to 3.32 Å, or to 1.22 times the nearest one's distance if that is more.", "known_errors": "No segregation energy has been checked directly. The changes that they imply in an intrinsic fault's energy missed their check against four measured alloys of Cu and Ag, with 5 to 10% of solute: all fell, as measured, but the median error was 75% (8 mJ/m²), and the three of Cu fell too far. Wider or longer cells, or denser k-meshes, moved the energies of ten substitutional solutes in nonmagnetic elemental metals by 0.005 eV (5%) on average, and at most by 0.02. Larger cells weren't tried in compounds. A search with three times the starts and no symmetry changed one of 13 cases drawn at random, none of them an interstitial, by over 0.01 eV. That was Ni in TiN, by 0.06, which can leave its site in several directions. A metal's expansion is an estimate, corrected by the finer mesh's stress and a guessed stiffness, and can differ by 0.05 Å from its relaxed structure's.", "segregation_energy_on_the_site_nearest_the_fault's_middle_eV": {"r2SCAN": -0.037, "PBEsol": -0.038, "RPBE": -0.035}, "agreement": "The methods agree on the sign. They span 0.003, or 8% of their mean size.", "sites": [{"height_ang": 0.0, "segregation_energy_eV": {"r2SCAN": -0.037, "PBEsol": -0.038, "RPBE": -0.035}, "r2SCAN": {"without_the_guest": {"stacking": "hexagonal", "neighbours_ang": "6 Ir at 2.719, 6 Ir at 2.727", "bader_charge_e": -0.02}, "neighbours_ang": "6 Ir at 2.720, 6 Ir at 2.730", "move_off_the_site_ang": 0.0, "bader_charge_e": 0.11, "segregation_on_the_coarser_mesh_eV": -0.038}}, {"height_ang": -2.23, "segregation_energy_eV": {"r2SCAN": -0.007, "PBEsol": -0.004, "RPBE": -0.004}, "r2SCAN": {"without_the_guest": {"stacking": "cubic", "neighbours_ang": "3 Ir at 2.710, 6 Ir at 2.719, 3 Ir at 2.727", "bader_charge_e": 0.01}, "neighbours_ang": "3 Ir at 2.710, 6 Ir at 2.720, 3 Ir at 2.730", "move_off_the_site_ang": 0.0, "bader_charge_e": 0.14, "segregation_on_the_coarser_mesh_eV": -0.01}}, {"height_ang": -4.44, "segregation_energy_eV": {"r2SCAN": 0.007}, "r2SCAN": {"without_the_guest": {"stacking": "cubic", "neighbours_ang": "3 Ir at 2.710, 9 Ir at 2.720", "bader_charge_e": 0.0}, "neighbours_ang": "3 Ir at 2.712, 9 Ir at 2.721", "move_off_the_site_ang": 0.0, "bader_charge_e": 0.14, "segregation_on_the_coarser_mesh_eV": 0.006}}, {"height_ang": -6.66, "segregation_energy_eV": {"r2SCAN": -0.001}, "r2SCAN": {"without_the_guest": {"stacking": "cubic", "neighbours_ang": "12 Ir at 2.720", "bader_charge_e": 0.0}, "neighbours_ang": "12 Ir at 2.722", "move_off_the_site_ang": 0.0, "bader_charge_e": 0.13, "segregation_on_the_coarser_mesh_eV": -0.002}}, {"height_ang": -8.88, "role": "the reference", "stands_at_eV": 0.0, "r2SCAN": {"without_the_guest": {"stacking": "cubic", "neighbours_ang": "12 Ir at 2.719", "bader_charge_e": 0.0}, "neighbours_ang": "12 Ir at 2.720", "move_off_the_site_ang": 0.0, "bader_charge_e": 0.14}}], "change_in_the_fault's_energy_for_each_percent_of_those_sites_mJ_per_m2": {"about": "It's an estimate for dilute guests spread at random, with no segregation. One part sums the energies on the 5 atomic planes of Ir nearest the fault, and is uncertain by about 0.6, from the reference alone. The other is from the fault's own stress, as each per cent changes the lattice by −0.012%, taken as alike along all axes.", "r2SCAN": -0.8, "its_parts": {"from_the_sites": -0.9, "from_the_lattice": 0.1}}, "relaxation_volume_at_the_reference_from_the_cell's_pressure_r2SCAN_ang3": -0.5, "clean_fault_r2SCAN": {"energy_mJ_per_m2": 203, "expansion_along_the_normal_ang": 0.0, "volume_for_each_site_ang3": 14.22}, "perfect_crystal_r2SCAN": {"space_group": "Fm-3m (225)", "unstrained_cell_to_which_the_indices_refer": {"a_ang": 3.845, "b_ang": 3.845, "c_ang": 3.845, "alpha": 90.0, "beta": 90.0, "gamma": 90.0}, "bulk_modulus_at_fixed_shape_and_sites_GPa": 377}, "structures_r2SCAN": {"about": "The atoms are those nearest the guest, in Å from it, with z along the fault's normal.", "cell_ang": [[8.157, -4.709, 0.0], [0.0, 9.419, 0.0], [0.0, 0.0, 35.528]], "at_a_height_of_0.0_ang": ["Rh 0.000 0.000 0.000", "Ir 1.360 2.356 0.000", "Ir 2.720 0.000 0.000", "Ir -1.360 -2.355 0.000", "Ir 1.360 -2.355 0.000", "Ir -2.720 0.000 0.000", "Ir -1.360 2.356 0.000", "Ir -1.361 0.786 -2.232", "Ir -1.361 0.786 2.232", "Ir 0.000 -1.572 -2.232", "Ir 0.000 -1.572 2.232", "Ir 1.361 0.786 -2.232", "Ir 1.361 0.786 2.232", "Ir -2.714 -1.567 -2.225", "Ir -2.714 -1.567 2.225", "Ir 2.714 -1.567 -2.225", "Ir 2.714 -1.567 2.225", "Ir 0.000 3.134 -2.225", "Ir 0.000 3.134 2.225", "Ir -1.359 -0.785 -4.437", "Ir -1.359 -0.785 4.437", "Ir 0.000 1.570 -4.437", "Ir 0.000 1.570 4.437", "Ir 1.359 -0.785 -4.437", "Ir 1.359 -0.785 4.437", "Ir -4.077 -2.354 0.000", "Ir 0.000 4.708 0.000", "Ir 4.077 -2.354 0.000", "Ir 4.078 0.785 -2.228", "Ir 4.078 0.785 2.228"], "at_the_reference": ["Rh 0.000 0.000 0.000", "Ir 1.360 2.356 0.000", "Ir 2.720 0.000 0.000", "Ir -1.360 -2.356 0.000", "Ir 1.360 -2.356 0.000", "Ir -2.720 0.000 0.000", "Ir -1.360 2.356 0.000", "Ir 1.361 0.786 -2.222", "Ir -1.361 -0.786 2.222", "Ir 1.361 -0.786 2.222", "Ir 0.000 -1.571 -2.222", "Ir 0.000 1.571 2.222", "Ir -1.361 0.786 -2.222", "Ir 2.715 1.567 2.216", "Ir -2.715 -1.567 -2.216", "Ir 0.000 -3.135 2.216", "Ir 2.715 -1.567 -2.216", "Ir -2.715 1.567 2.216", "Ir 0.000 3.135 -2.216", "Ir -4.078 -0.785 2.220", "Ir 2.719 3.139 -2.220", "Ir -2.719 -3.139 2.220", "Ir 4.078 0.785 -2.220", "Ir 4.078 2.355 0.000", "Ir -1.359 -3.925 -2.220", "Ir 0.000 4.709 0.000", "Ir 2.719 -3.139 2.220", "Ir 1.359 -3.925 -2.220", "Ir 4.078 -0.785 2.220", "Ir -4.078 0.785 -2.220"]}, "run_times": ["r²SCAN relaxation of the perfect crystal, in the DFT code (1 atoms): 14 s on 8 vCPUs (AMD EPYC).", "r²SCAN relaxation of a fault, with single points of it and of the perfect crystal, in the DFT code, in which at least one calculation stopped for want of memory (16 atoms): 831 s on 16 vCPUs (AMD EPYC).", "a search of a guest's sites and forms on the learned potential PET-MAD (192 atoms): 77 s on 16 vCPUs (AMD EPYC).", "r²SCAN runs of the wide cell without a guest, in the DFT code (192 atoms): 212 s on 16 vCPUs (Intel Xeon).", "r²SCAN runs of the wide cell without a guest, in the DFT code (192 atoms): 569 s on 32 vCPUs (AMD EPYC).", "r²SCAN relaxation and single point of a guest at one site, in the DFT code, 5 runs (192 atoms): 2,229 to 2,959 s each on 32 vCPUs (AMD EPYC, Intel Xeon).", "PBEsol search for the perfect crystal's volume, in the DFT code (1 atoms): 5 s on 8 vCPUs (AMD EPYC).", "PBEsol single points on r²SCAN's structures, in the DFT code, 3 runs (192 atoms): 649 to 2,472 s each on 16 vCPUs (AMD EPYC, Intel Xeon).", "RPBE search for the perfect crystal's volume, in the DFT code (1 atoms): 4 s on 8 vCPUs (AMD EPYC).", "RPBE single points on r²SCAN's structures, in the DFT code, 3 runs (192 atoms): 1,333 to 2,626 s each on 16 vCPUs (AMD EPYC, Intel Xeon)."]}